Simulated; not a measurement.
{"formula": "Na", "space_group": "P6_3/mmc", "property": "plasma frequency and Fermi velocity", "method": {"name": "r²SCAN", "program": "The DFT code and BoltzTraP2 26.3.1", "known_error": "In our tests on 28 metals, its plasma frequencies missed the measured ones by 13% in the median and were mostly too high, most of all in the magnets Fe and FeSn, at 1.7 and 2.6 times the measured."}, "notes": ["BoltzTraP2 interpolated the bands from 488 irreducible k-points. The sums over the Fermi surface are at 300 K, without spin–orbit coupling. The plasma frequency is Drude's, unscreened. All electrons are taken to have one mean free path λ, which isn't calculated. Correlations that make electrons heavier are left out."], "structure": {"cell": {"a": 3.775, "c": 6.115}, "sites": [["Na", "2c", "1/3", "2/3", 0.25]], "relaxed_in": "r²SCAN", "starting_structure": "a calculated one from the Materials Project"}, "values": {"plasma_frequency_eV": 6.07, "rms_fermi_velocity_1e5_m_per_s": 10.9, "resistivity_times_mean_free_path_1e-16_ohm_m2": 14.4, "lowest_plasma_frequency_eV": 5.93, "highest_plasma_frequency_eV": 6.14, "resistivity_times_mean_free_path_along_best_axis_1e-16_ohm_m2": 14.1, "resistivity_times_mean_free_path_along_worst_axis_1e-16_ohm_m2": 15.2}, "measured": ["Measured on Na (Im-3m): plasma energy 5.91 eV (from optical plasma edge, core polarisation neglected).", "Measured on Na (Im-3m): plasma energy 5.7 eV (Drude fit to optical data).", "Measured on Na (bcc, Im-3m): plasma energy 5.71 eV (optical)."], "ground_state": {"method": "r²SCAN", "program": "dft", "energy_above_hull_meV_per_atom": 0, "magnetic_order": "none"}, "notes_on_the_results": {"notes": ["The plasma frequency is 6.14 eV in the ab plane and 5.93 along c, with a root mean square of 6.07. On their own k-mesh, these sums have 0.45 states per eV and atom at the Fermi level.", "The resistivity times λ is 14.1 × 10⁻¹⁶ Ω m² in the ab plane and 15.2 along c, with a harmonic mean of 14.4."]}, "run_times": {"this_property": ["r²SCAN single point with band energies, 5 runs (2 atoms, 847 k-points): from 7 s (bands at 95 k-points) to 10 s (bands at 320 k-points) on 4 vCPUs (AMD EPYC), summing to 41 s.", "BoltzTraP2, band interpolation and Boltzmann transport, 3 runs (2 atoms, 2 bands): from 6 s (198 irreducible k-points) to 8 s (488 irreducible k-points) on 4 vCPUs (Intel Xeon), summing to 21 s.", "Together these used 4.1 vCPU-minutes."]}}